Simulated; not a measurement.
{"formula": "RbVF4", "space_group": "Cmmm", "property": "magnetocrystalline anisotropy and orbital moments", "method": {"name": "r²SCAN with spin–orbit coupling, in the projected form, by second variation", "program": "dft", "known_error": "Our tests hardly cover such a crystal, and so don't give its error. r²SCAN has no unique form for spins that can tilt. On 60 random magnets with small cells, in the DFT code but with older PAW data and coarser k-meshes, the spin–orbit part in its multicollinear form, which we trust less, differed from the projected form's by a median of 21%, and had the other sign for 6. In the projected form, second variation came within 10% of self-consistent runs for 56 of the 58 of those that had both."}, "notes": ["In the calculated order, spins are opposed in all of the V–V pairs at 3.90 Å and in none at 5.50 Å. The real crystal's pattern can be another.", "Spin–orbit coupling is added to the collinear state by second variation. In r²SCAN the spin moments within atomic spheres are V ±1.49 μB. This calculation leaves out the U, so its moments and gap differ from the ground state's. Without spin–orbit coupling, and on a rough k-mesh, the gap is about 1.1 eV.", "An element's sites are numbered as they come in the structure.", "The remaining notes are on the crystal's structure and ground state.", "In our tests on five chlorides and bromides, the gap in r²SCAN with a U was up to 1.5 eV too narrow. We have tested no fluoride, whose gap may be several eV too narrow.", "r²SCAN+U can choose the wrong magnetic order, or give one to a crystal that really has none.", "With a U, an order of the d orbitals can distort a crystal far more than it really does."], "caution": "Some of these results are doubtful; see the notes after them.", "structure": {"cell": {"a": 5.5, "b": 5.529, "c": 6.426}, "sites": [["Rb", "2a", 0, 0, 0], ["V", "2c", 0.5, 0, 0.5], ["F", "4f", 0.25, 0.25, 0.5], ["F", "4l", 0, 0.5, 0.2054]], "relaxed_in": "r²SCAN+U (U = 1 eV on V)", "starting_structure": "a calculated one from the Materials Cloud three-dimensional crystals database, as copied in the data set Massive Atomic Diversity"}, "values": {"anisotropy_constant_MJ_per_m3": 0.046, "anisotropy_energy_meV_per_magnetic_atom": 0.028, "easy_axis": "c", "hard_axis": "b", "direction_is_clear_of_the_known_error": false, "orbital_moments_μB": {"spins along c": {"V": -0.045}, "spins along a": {"V": -0.033}}}, "ground_state": {"method": "r²SCAN+U", "program": "dft", "energy_above_hull_meV_per_atom": 28, "magnetic_order": "antiferromagnetic"}, "notes_on_the_results": {"notes": ["These values may be far off, even in sign, since it is an insulator whose V has 2 of one spin's d orbitals, and none of the other's, over 80% full.", "The easiest direction comes out as c. Spins along a cost 0.0280 meV per magnetic atom more, and along b, the hardest, 0.1872. The barrier between the first two is K = 0.046 MJ/m³. K is less than semilocal functionals usually miss by in an insulator, so which direction is easier isn't settled.", "In meV per magnetic atom, the energy along a less that along c is made of +0.0225 from spin–orbit coupling in second variation and +0.0055 from the dipolar fields between the atoms (without a sample's shape). Half the change in each element's spin–orbit energy is Rb −0.0011, V +0.0143, F +0.0091. That splits what two elements cause together equally between them, and would add up to the first part if second order were exact.", "Orbital moments are means over a site's atoms, projected on orthogonalised (Löwdin) atomic orbitals, in second variation, and positive where parallel to the atom's spin.", "The dipolar part is summed over the spin density of the run without spin–orbit coupling. It leaves out each atom's field on itself, taking an atom to be all the points that lie nearest to it. With touching spheres as the atoms, it would be +0.0014 meV per magnetic atom, in place of +0.0055.", "In its projected form, r²SCAN sees the spin density only along the direction that is being tested, so a tilt of the spins away from that direction has no exchange field.", "The finest k-mesh has 384 points, with a smearing of 0.05 eV. The directions are compared by their free energies at that smearing. The PAW data and the cutoff, of 627 eV, are the defaults of the DFT code.", "The anisotropy is for 0 K, and includes the dipolar energy. We haven't tested the orbital moments against measurements. The anisotropy belongs to the distorted crystal, and can be quite different in space group P4/mmm, with which the relaxation began.", "The remaining notes are on the crystal's structure and ground state.", "The crystal's structure is within 0.1 Å of space group P4/mmm.", "The crystal's relaxation began in space group P4/mmm with 6 atoms in the primitive cell, and didn't keep that symmetry.", "The crystal lies 28 meV per atom above another structure of this formula, one built by analogy with a form of RbMnF₄, in space group Pbcm."]}, "run_times": {"this_property": ["r²SCAN single point (12 atoms, 48 k-points, spin-polarised): 15 s on 4 vCPUs (Intel Xeon).", "NumPy and SciPy, dipolar sum over the spin density: 8 s on 4 vCPUs (Intel Xeon).", "r²SCAN single point with force-theorem magnetic anisotropy, continued from the converged state, 2 runs (12 atoms, 48 k-points, spin-polarised): 50 s and 2.1 min (384-point k-mesh for the non-self-consistent bands) on 4 vCPUs (Intel Xeon).", "Together these used 13 vCPU-minutes."]}}